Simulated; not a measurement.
{"formula": "FeB", "space_group": "Pnma", "property": "the elastic constants, and the bulk, shear and Young's moduli", "method": {"name": "small strains, starting from the crystal as relaxed in vdW-DF2", "program": "VASP 6.6.1", "run_in": "vdW-DF2", "as_run": ["VASP strained the relaxed crystal, in vdW-DF2."], "in_general": "The cell is strained slightly along each independent direction, its atoms are relaxed, and the elastic constants are read from the stresses, in the ground state's own method and magnetic order. The moduli are Hill's means for a dense polycrystal at 0 K. They say how a perfect crystal gives at first, and nothing of when it yields or breaks. Our DFT code, VASP or ABINIT gives the forces and stresses, and our own scripts fit the constants to them. Outside our DFT code they also relax the atoms, and they correct VASP's stress for its cutoff."}, "notes": ["VASP strained the relaxed crystal, in vdW-DF2."], "values": {"bulk_modulus_in_GPa": 247, "shear_modulus_in_GPa": 121, "Young's_modulus_in_GPa": 313}, "structure": {"cell": {"a": 5.568, "b": 2.96, "c": 4.049}, "sites": [["Fe", "4c", 0.1779, 0.25, 0.1178], ["B", "4c", 0.0331, 0.25, 0.6144]], "relaxed_in": "vdW-DF2", "starting_structure": "a measured one from the Crystallography Open Database"}, "notes_on_the_results": {"notes": ["Elastic constants in GPa (atoms relaxed under strains of about 2%, x along a and y in the plane of a and b): C₁₁ = 333, C₁₂ = 191, C₁₃ = 169, C₂₂ = 410, C₂₃ = 172, C₃₃ = 426, C₄₄ = 176, C₅₅ = 90.8, C₆₆ = 151.", "A polycrystal, by Hill's mean: bulk modulus 247 GPa, shear modulus 121 GPa, Young's modulus 313 GPa, Poisson's ratio 0.29."]}, "run_times": {"this_calculation": ["The learned potential PET-OMat, finite-difference Hessian to precondition DFT's relaxation, 7 runs (8 atoms): 7 to 9 s each on 4 vCPUs (Intel Xeon), summing to 56 s.", "VASP, vdW-DF2 relaxation in a fixed cell for the elastic constants, 7 runs (8 atoms, 4,692 k-points, spin-polarised): from 21 min (2 steps) to 2.2 h (3 steps) on 16 vCPUs, summing to 12 h.", "Together these used 186 vCPU-hours."]}}